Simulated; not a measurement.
{"formula": "Zn2FeCr3O8", "space_group": "R-3m", "property": "electronic permittivity and Born charges", "method": {"name": "HSE06 perturbation theory, with the ions held, on the structure from r²SCAN+U (U = 2.5 eV on Fe and 1 eV on Cr), in its magnetic order and averaged over that order's domains", "program": "dft", "known_error": "In our tests of HSE06 on 15 magnetic insulators, beside four in which it gave no value or didn't finish, the electronic permittivity was typically 6% from the measured one, and no crystal's mean error was much over 10%, except in two compounds of Eu, whose values were 20 and 51% too high."}, "notes": ["The indices and the reflectance, at normal incidence, hold well below the gap and above the vibrations, and the polarisability is by Clausius and Mossotti's relation. A single permittivity is a mean over directions, and the single index and the reflectance follow from the mean electronic permittivity. The principal indices are listed lowest first, and the birefringence is their spread.", "Tensors have x along a and y in the plane of a and b, and a Born tensor is that of the atom at its site's listed position, with a row for each direction of the field. An element's sites are numbered in the structure's order.", "The structure's stability wasn't tested in HSE06.", "The remaining notes are on the crystal's structure and ground state.", "In our tests on oxides, the gap in r²SCAN with a U missed measured ones by 0.5 eV on average, and was about as often too wide as too narrow.", "r²SCAN+U can choose the wrong magnetic order, or give one to a crystal that really has none."], "caution": "The crystal's structure or ground state is in some doubt; see the notes after the results.", "values": {"electronic_permittivity": 4.47, "refractive_index": 2.11, "principal_refractive_indices": [2.109, 2.109, 2.123], "birefringence": 0.014, "reflectance_below_the_gap": 0.128, "electronic_polarisability_Å3_per_formula_unit": 18.7, "electronic_permittivity_tensor": [[4.45, 0, 0], [0, 4.45, 0], [0, 0, 4.51]], "born_charges_e": [{"site": "Zn", "mean": 2.35, "tensor": [[2.34, 0, 0], [0, 2.34, 0], [0, 0, 2.37]]}, {"site": "Fe", "mean": 3.59, "tensor": [[2.93, 0, 0], [0, 2.93, 0], [0, 0, 4.91]]}, {"site": "Cr", "mean": 2.93, "tensor": [[2.41, 0, 0], [0, 3.9, -0.48], [0, -0.49, 2.48]]}, {"site": "O1", "mean": -2.08}, {"site": "O2", "mean": -2.15, "tensor": [[-2.14, -0.03, 0.02], [-0.03, -2.17, -0.01], [0.1, -0.06, -2.15]]}]}, "structure": {"cell": {"a": 5.903, "c": 14.512}, "sites": [["Zn", "6c", 0, 0, 0.3755], ["Fe", "3a", 0, 0, 0], ["Cr", "9d", 0.5, 0, 0.5], ["O", "6c", 0, 0, 0.239], ["O", "18h", 0.1529, 0.8471, 0.0883]], "relaxed_in": "r²SCAN+U (U = 2.5 eV on Fe and 1 eV on Cr)", "starting_structure": "a calculated one from the Materials Project"}, "ground_state": {"method": "r²SCAN+U", "program": "dft", "energy_above_hull_meV_per_atom": 1, "magnetic_order": "antiferromagnetic"}, "notes_on_the_results": {"notes": ["The remaining notes are on the crystal's structure and ground state.", "In its magnetic order, a distortion strains the crystal by up to 0.2% and shifts atoms by up to 0.01 Å, which is averaged out in the structure that is given."]}, "run_times": {"this_property": ["HSE06 single point (28 atoms, 18 k-points, spin-polarised): 32 s on 16 vCPUs (AMD EPYC).", "HSE06 DFPT permittivity and Born charges with their ground state (28 atoms, 18 k-points, further k-points of its own for the field's response, spin-polarised): 5.3 min on 32 vCPUs (Intel Xeon).", "Together these used 3.0 vCPU-hours."]}}